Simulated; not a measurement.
{"formula": "AgCuAl2S4", "space_group": "I-42m", "property": "electronic permittivity and Born charges", "method": {"name": "HSE06 perturbation theory, with the ions held, on the structure from r²SCAN", "program": "dft", "known_error": "In our tests of HSE06 on 19 crystals without moments, the electronic permittivity was typically 2% from the measured one, and at worst 35% too low."}, "notes": ["Those differ slightly, which adds to the error of any difference between the runs, and can by itself fail a check.", "The indices and the reflectance, at normal incidence, hold well below the gap and above the vibrations, and the polarisability is by Clausius and Mossotti's relation. A single permittivity is a mean over directions, and the single index and the reflectance follow from the mean electronic permittivity. The principal indices are listed lowest first, and the birefringence is their spread.", "Tensors have x along a and y in the plane of a and b, and a Born tensor is that of the atom at its site's listed position, with a row for each direction of the field.", "The structure's stability wasn't tested in HSE06.", "The remaining notes are on the crystal's structure and ground state.", "r²SCAN puts Cu's and Ag's filled d levels too high, so such a compound's gap is typically 0.6 to 1.1 eV too narrow, and can close."], "caution": "Some of these results are doubtful; see the notes after them.", "values": {"electronic_permittivity": 5.28, "refractive_index": 2.3, "principal_refractive_indices": [2.275, 2.275, 2.343], "birefringence": 0.068, "reflectance_below_the_gap": 0.155, "electronic_polarisability_Å3_per_formula_unit": 22.1, "electronic_permittivity_tensor": [[5.17, 0, 0], [0, 5.17, 0], [0, 0, 5.49]], "born_charges_e": [{"site": "Ag", "mean": 0.9, "tensor": [[0.86, 0, 0], [0, 0.86, 0], [0, 0, 0.97]]}, {"site": "Cu", "mean": 0.78, "tensor": [[0.71, 0, 0], [0, 0.71, 0], [0, 0, 0.9]]}, {"site": "Al", "mean": 2.65, "tensor": [[2.8, -0.04, 0], [0.04, 2.8, 0], [0, 0, 2.36]]}, {"site": "S", "mean": -1.74, "tensor": [[-1.79, 0.53, -0.01], [0.53, -1.79, -0.01], [-0.03, -0.03, -1.65]]}]}, "structure": {"cell": {"a": 5.307, "c": 11.192}, "sites": [["Ag", "2a", 0, 0, 0], ["Cu", "2b", 0, 0, 0.5], ["Al", "4d", 0, 0.5, 0.25], ["S", "8i", 0.2329, 0.2329, 0.3651]], "relaxed_in": "r²SCAN", "starting_structure": "a calculated one from the Alexandria database"}, "ground_state": {"method": "r²SCAN", "program": "dft", "energy_above_hull_meV_per_atom": 39, "magnetic_order": "none"}, "notes_on_the_results": {"notes": ["The field's k-mesh was a little too coarse. So HSE06's response is corrected by two thirds of the change that r²SCAN shows from that mesh to a converged one, since HSE06's electronic permittivity changed by about that share in our tests. Uncorrected, the mean electronic permittivity is 5.13."]}, "run_times": {"this_property": ["HSE06 single point (8 atoms, 32 k-points): 13 s on 16 vCPUs (AMD EPYC).", "HSE06 DFPT permittivity and Born charges with their ground state (8 atoms, 32 k-points): 5.4 min on 16 vCPUs (AMD EPYC).", "r²SCAN DFPT permittivity and Born charges with their ground state (8 atoms, 32 k-points): 35 s on 4 vCPUs (AMD EPYC).", "r²SCAN DFPT permittivity and Born charges with their ground state (8 atoms, 5×5×5 k-mesh, further k-points of its own for the field's response): 16 s on 16 vCPUs (AMD EPYC).", "Together these used 97 vCPU-minutes."]}}